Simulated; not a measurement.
{"material": "P6₃/mmc Pr(0001) on Pm-3m CuAu₃(111)", "family": "joints between two conductors", "design": {"substrate": "CuAu3", "film": "Pr", "fit": 1}, "method": "One abrupt interface between two stoichiometric slabs in vacuum, at 0 K, with the film strained to the substrate. Indices are on the axes of each space group's standard setting. Each crystal was relaxed beforehand in r²SCAN+rVV10 in VASP. The learned potential PET-MAD ranked its faces and endings, and with D3 chose the arrangement, and but for magnetic metals and some other magnets set the film's thinning and inner displacements and each slab's far face, which DFT holds as they are. r²SCAN+rVV10 in our DFT code (PAW, 480 eV, dipole correction) relaxed up to 6 Å on each side of the interface, and the same atoms of each slab alone, for up to three pairs of endings. The values are those of the pair with the highest work of separation less the cost of its two cuts, which is the potential's less what the bare slabs gain in DFT.", "check_against_measurements": {"summary": "The works were compared with published values for 30 pairs. The 6 pairs of solid elements, whose values rest on estimated surface energies, were 0.27 J/m² off (root mean square), but the 24 of a metal on a carbide, nitride or boride, mostly measured as liquid drops and then raised by 28% (the median by which the solid metals' calculated surface energies exceed their liquids' measured surface tensions), were 1.3 J/m² too high on average, and their differences hardly beat predicting none (1.15 against 1.26 J/m²). The work functions of 41 faces, nearly all of elements, were 0.31 eV off, and 0.11 eV too low on average. Works between other compounds, and the distance, are unchecked. About a fifth of the library was added after this comparison: most of its magnets, ordered alloys and semimetals, every crystal of over 24 atoms, and those with Pr, Nd or a noble gas.", "properties": {"work of separation": {"bar": "missed, with an error in a change of 1.18 J/m², against a bar of 0.45 and 1.44 for predicting no change", "least_change_taken_as_resolved": "1.45 J/m²"}, "contact potential": {"bar": "missed, with an error in a change of 0.41 eV, against a bar of 0.30 and 0.82 for predicting no change", "least_change_taken_as_resolved": "0.45 eV"}}}, "warnings": ["The 4f electrons of Pr are held in the core, as for a trivalent atom, by pslibrary's PAW files with an added f projector that was set by agreement with VASP.", "Nothing tests whether the two crystals would react, or whether this interface could be grown. Other faces, endings or oxygen contents can give very different values."], "caution": "Some of these results are doubtful; see the notes after them.", "substrate": {"formula": "CuAu3", "space_group": "Pm-3m", "lattice_lengths_A": [3.999, 3.999, 3.999], "face": "(111)", "cells_in_the_ending": 1, "outer_planes_before_relaxing": "CuAu₃, CuAu₃ at 2.3 Å", "bare_work_function_eV": 5.17}, "film": {"formula": "Pr", "space_group": "P6_3/mmc", "lattice_lengths_A": [3.727, 3.727, 11.948], "face": "(0001)", "cells_in_the_ending": 1, "outer_planes_before_relaxing": "Pr, Pr at 3.0 Å", "note": "The lattice lengths are the unstrained crystal's, and the bare levels the strained film's.", "bare_work_function_eV": 3.39}, "fit": "7 cells of Pr(0001) on 3 of CuAu₃(111), with [5-4-10] along [1-21], in 83.1 Å² and 88 atoms; the film is strained by −0.7% and −0.7% in the plane and +0.9% along its normal", "values": {"work_of_separation_J_per_m2": 2.95, "shortest_distance_across_A": 2.79, "contact_potential_eV": -1.78}, "standard_errors": {}, "definitions": {"work_of_separation_J_per_m2": "The energy to part the interface into two relaxed slabs, with the film still strained.", "shortest_distance_across_A": "The shortest distance between an atom of the substrate and one of the film.", "contact_potential_eV": "The film's work function less the substrate's, on the bare faces that join."}, "search": ["the learned potential PET-MAD, with D3's dispersion, relaxed 32 placings, and has a work of separation of 2.88 J/m² for this one", "CuAu₃ ends, before relaxing and in one cell of its face, in CuAu₃, CuAu₃ at 2.3 Å", "Pr ends, before relaxing and in one cell of its face, in Pr, Pr at 3.0 Å", "the potential has no spin, and was given La in place of Pr"], "other_endings": [], "bonding": "shortest distance across 2.79 Å (Pr–Cu, the film's atom first); contacts within 1.17 times their covalent radii and 0.7 Å of both atoms' shortest: Pr–Cu 7.2 per nm² at 2.79–3.66 Å, Pr–Au 31.3 per nm² at 2.91–3.65 Å", "structure": {"cell_A": [[0.0, 9.795, 0.0], [-8.483, -4.897, 0.0], [0.0, 0.0, 34.56]], "symbols": "Cu Au Au Au Cu Au Au Au Cu Au Au Au Cu Au Au Au Cu Au Au Au Cu Au Au Au Cu Au Au Au Cu Au Au Au Cu Au Au Au Cu Au Au Au Cu Au Au Au Cu Au Au Au Cu Au Au Au Cu Au Au Au Cu Au Au Au Pr Pr Pr Pr Pr Pr Pr Pr Pr Pr Pr Pr Pr Pr Pr Pr Pr Pr Pr Pr Pr Pr Pr Pr Pr Pr Pr Pr", "substrate_atoms": 60, "positions_from_the_learned_potential_A": [[-5.65, 3.27, 7.09], [-1.39, 0.8, 6.91], [-2.82, 3.29, 6.91], [-4.26, 0.81, 6.91], [-5.66, 0.0, 9.26], [-4.23, 2.45, 9.29], [-2.83, 0.01, 9.29], [-7.08, 2.45, 9.29], [-2.83, 1.63, 11.59], [-7.07, 4.08, 11.59], [-5.66, 1.63, 11.59], [-4.24, 4.08, 11.59], [-5.65, 3.28, 13.74], [-1.43, 0.81, 14.09], [-2.76, 3.24, 13.97], [-4.2, 0.81, 14.15], [-6.15, -1.29, 16.53], [-4.55, 3.11, 16.14], [-5.09, 5.74, 16.99], [-6.65, 1.36, 16.6], [-8.48, -1.63, 7.09], [-4.22, 5.7, 6.91], [-5.65, -1.61, 6.91], [-7.08, -4.09, 6.91], [-0.01, 0.0, 9.26], [-7.06, -2.45, 9.29], [-5.66, 4.91, 9.29], [-1.42, 2.45, 9.29], [-5.66, 6.53, 11.59], [-1.41, 4.08, 11.59], [0.0, 1.63, 11.59], [-7.07, -0.82, 11.59], [-0.01, 3.08, 13.63], [-4.28, 5.71, 14.04], [-5.64, -1.61, 13.97], [-7.06, -4.0, 13.97], [-6.95, 4.04, 15.78], [-7.77, -3.28, 16.94], [-0.04, 4.29, 15.74], [-1.92, 2.62, 16.96], [-2.83, -1.63, 7.09], [-7.05, 0.8, 6.91], [-8.48, 3.29, 6.91], [-1.43, 5.71, 6.91], [-2.83, 4.9, 9.26], [-1.41, 7.34, 9.29], [-0.0, 4.91, 9.29], [-4.25, -2.45, 9.29], [0.0, 6.53, 11.59], [-4.24, -0.82, 11.59], [-2.83, 6.53, 11.59], [-1.41, 8.98, 11.59], [-2.78, -1.57, 13.75], [-7.04, 0.89, 13.86], [-0.04, 8.18, 13.94], [-1.46, 5.79, 13.86], [-2.68, 5.05, 16.18], [-0.89, 6.92, 16.45], [-1.36, -0.21, 16.78], [-3.66, -1.83, 16.13], [-7.49, -1.71, 27.65], [-7.9, 0.37, 24.86], [-3.75, -0.97, 21.79], [-4.14, 0.6, 17.91], [-3.85, -1.01, 27.65], [-4.27, 1.07, 24.86], [-0.2, 9.12, 22.01], [-1.02, 1.27, 19.62], [-5.06, 5.28, 27.65], [-5.48, -2.42, 24.86], [-1.45, 5.81, 21.7], [-2.51, 7.36, 18.95], [-0.22, 9.48, 27.65], [-0.63, 1.77, 24.86], [-5.24, 5.17, 21.75], [-6.0, -2.5, 19.43], [-1.43, 5.98, 27.65], [-1.84, 8.07, 24.86], [-6.08, 1.41, 21.38], [-7.31, 3.67, 18.5], [-2.64, 2.48, 27.65], [-3.06, 4.57, 24.86], [-7.58, -1.75, 22.25], [-8.47, -0.23, 18.64], [-6.28, 1.78, 27.65], [-6.69, 3.87, 24.86], [-2.93, 2.35, 22.09], [-3.72, 4.0, 19.13]], "relaxed_positions_A": [[-5.65, 3.27, 7.09], [-1.39, 0.8, 6.91], [-2.82, 3.29, 6.91], [-4.26, 0.81, 6.91], [-5.66, 0.0, 9.26], [-4.23, 2.45, 9.29], [-2.83, 0.01, 9.29], [-7.08, 2.45, 9.29], [-2.83, 1.63, 11.59], [-7.07, 4.08, 11.59], [-5.66, 1.63, 11.59], [-4.24, 4.08, 11.59], [-5.66, 3.25, 13.71], [-1.46, 0.81, 14.04], [-2.76, 3.24, 13.96], [-4.23, 0.82, 14.19], [-6.18, -1.25, 16.49], [-4.57, 3.05, 16.11], [-5.19, 5.68, 16.83], [-6.71, 1.39, 16.69], [-8.48, -1.63, 7.09], [-4.22, 5.7, 6.91], [-5.65, -1.61, 6.91], [-7.08, -4.09, 6.91], [-0.01, 0.0, 9.26], [-7.06, -2.45, 9.29], [-5.66, 4.91, 9.29], [-1.42, 2.45, 9.29], [-5.66, 6.53, 11.59], [-1.41, 4.08, 11.59], [0.0, 1.63, 11.59], [-7.07, -0.82, 11.59], [-0.0, 3.1, 13.63], [-4.29, 5.69, 14.0], [-5.61, -1.61, 13.95], [-7.07, -3.99, 13.95], [-6.94, 3.99, 15.72], [-7.83, -3.24, 16.84], [-0.08, 4.31, 15.75], [-1.96, 2.63, 16.9], [-2.83, -1.63, 7.09], [-7.05, 0.8, 6.91], [-8.48, 3.29, 6.91], [-1.43, 5.71, 6.91], [-2.83, 4.9, 9.26], [-1.41, 7.34, 9.29], [-0.0, 4.91, 9.29], [-4.25, -2.45, 9.29], [0.0, 6.53, 11.59], [-4.24, -0.82, 11.59], [-2.83, 6.53, 11.59], [-1.41, 8.98, 11.59], [-2.83, -1.54, 13.75], [-7.04, 0.88, 13.9], [-0.06, 8.18, 13.92], [-1.46, 5.8, 13.85], [-2.72, 5.07, 16.16], [-0.91, 6.94, 16.44], [-1.43, -0.19, 16.74], [-3.7, -1.87, 16.16], [-7.65, -1.78, 27.8], [-8.06, 0.3, 25.0], [-3.94, -1.05, 21.81], [-4.21, 0.57, 17.92], [-4.01, -1.08, 27.8], [-4.42, 1.0, 25.0], [-0.33, 9.13, 21.98], [-1.15, 1.36, 19.48], [-5.22, 5.21, 27.8], [-5.64, -2.49, 25.0], [-1.65, 5.72, 21.84], [-2.43, 7.43, 18.94], [-0.38, 9.41, 27.8], [-0.79, 1.7, 25.0], [-5.29, 5.14, 21.97], [-5.99, -2.55, 19.26], [-1.59, 5.91, 27.8], [-2.0, 8.0, 25.0], [-6.32, 1.58, 21.4], [-7.37, 3.77, 18.46], [-2.8, 2.41, 27.8], [-3.21, 4.5, 25.0], [-7.71, -1.81, 22.11], [-8.49, -0.17, 18.69], [-6.43, 1.71, 27.8], [-6.85, 3.8, 25.0], [-2.93, 2.34, 22.18], [-3.7, 4.06, 19.03]], "largest_force_eV_per_A": 0.066}, "notes_on_the_results": {"warnings": ["The joined cell has rearranged, moving an atom of Cu in CuAu₃ by 1.9 Å and an atom of Pr in Pr by 4.0 Å, and another search could end elsewhere.", "Alone, the slab of Pr has rearranged, moving an atom of Pr by 3.6 Å, much as in the joined cell. Its bare levels are that slab's, and the work is measured against it."]}, "run_times": ["structure search with the learned potential PET-MAD and D3 (88 atoms): 271 s on 16 vCPUs (AMD EPYC).", "r²SCAN+rVV10 relaxation of a slab in our DFT code, 2 runs (60 to 88 atoms): 108 to 519 s each on 16 vCPUs (AMD EPYC, Intel Xeon).", "r²SCAN+rVV10 single point of a slab in our DFT code, 2 runs (60 to 88 atoms): 50 to 230 s each on 16 vCPUs (AMD EPYC).", "r²SCAN+rVV10 relaxation of a slab in our DFT code (28 atoms): 131 s on 16 vCPUs (AMD EPYC).", "r²SCAN+rVV10 single point of a slab in our DFT code (28 atoms): 243 s on 16 vCPUs (Intel Xeon)."]}